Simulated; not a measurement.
{"formula": "C26H22CuN8O12", "space_group": "P-1", "property": "magnetic ground state among collinear orders", "method": {"name": "r²SCAN+rVV10", "program": "dft", "known_error": "On insulators without a U in our tests, it told rightly whether a magnet has a net moment or is an antiferromagnet in 124 of 135, missed measured ordered moments by 0.4 μB on average, and gave an order to 9 of 22 that really have none. Its competing phases and elements may have used any of our builds. Put on one zero, their energies agreed within 0.13 meV per atom in nine of ten, but about one magnetic run in fifty ended in another state."}, "notes": ["The moments are spins alone, and a site's is that within a sphere whose radius is about 0.4 of its atom's shortest bond.", "A label such as N1 counts that element's sites, in the structure's order.", "Without a U, the gap in r²SCAN+rVV10 of a compound with moments on an open d shell can be several times too narrow."], "caution": "Some of these results are doubtful; see the notes after them.", "values": {"magnetic_order": "ferromagnetic", "kind_of_order_is_decided_in_this_method": false, "net_moment_μB_per_formula_unit": 1.0, "magnetisation_T": 0.018, "site_moments_μB": {"Cu": 0.67, "N1": 0.05, "N3": 0.05}}, "structure": {"cell": {"a": 7.474, "b": 8.799, "c": 11.566, "alpha": 69.51, "beta": 70.78, "gamma": 74.42}, "sites": [["Cu", "1a", 0, 0, 0], ["C", "2i", 0.0372, 0.651, 0.8208], ["C", "2i", 0.0787, 0.6955, 0.9099], ["C", "2i", 0.0651, 0.2641, 0.6922], ["C", "2i", 0.0762, 0.7927, 0.3443], ["C", "2i", 0.0811, 0.0861, 0.1967], ["C", "2i", 0.1954, 0.9185, 0.2385], ["C", "2i", 0.3135, 0.862, 0.124], ["C", "2i", 0.3682, 0.4131, 0.3015], ["C", "2i", 0.3999, 0.2384, 0.3806], ["C", "2i", 0.4149, 0.8196, 0.9375], ["C", "2i", 0.4516, 0.73, 0.583], ["C", "2i", 0.4408, 0.2543, 0.0027], ["C", "2i", 0.4814, 0.5578, 0.6516], ["O", "2i", 0.113, 0.204, 0.7923], ["O", "2i", 0.1385, 0.3872, 0.5987], ["O", "2i", 0.2634, 0.492, 0.2316], ["O", "2i", 0.3179, 0.1196, 0.4041], ["O", "2i", 0.3331, 0.815, 0.5129], ["O", "2i", 0.416, 0.4356, 0.6633], ["N", "2i", -0.0048, 0.1403, 0.1026], ["N", "2i", 0.062, 0.2092, 0.2459], ["N", "2i", 0.2622, 0.8913, 0.0178], ["N", "2i", 0.4936, 0.7766, 0.1135], ["H", "2i", -0.0057, 0.8457, 0.4231], ["H", "2i", 0.0642, 0.5349, 0.8012], ["H", "2i", 0.1299, 0.1997, 0.3124], ["H", "2i", 0.1545, 0.623, 0.9817], ["H", "2i", 0.1723, 0.6841, 0.385], ["H", "2i", 0.2411, 0.4153, 0.6223], ["H", "2i", 0.2971, 0.933, 0.282], ["H", "2i", 0.301, 0.3252, 0.0317], ["H", "2i", 0.3452, 0.9358, 0.4763], ["H", "2i", 0.4099, 0.827, 0.8437], ["H", "2i", 0.4416, 0.2739, 0.8129]], "relaxed_in": "r²SCAN+rVV10", "starting_structure": "a measured one from the Crystallography Open Database"}, "ground_state": {"method": "r²SCAN+rVV10", "program": "dft", "energy_above_hull_meV_per_atom": 236}, "notes_on_the_results": {"notes": ["Its volume ends 6% smaller than in the measured structure from which it began. The calculation leaves out thermal and zero-point expansion.", "The magnetic order is undecided, since the lowest states are too close to rank with confidence. One of them has opposed spins and no net moment, and the values are for another. The spins lie 7.5 Å or more apart and hardly couple, so they would be paramagnetic at all but the lowest temperatures.", "This is the lowest state found from nine collinear starts. With the full k-points, and relaxed only where that promised a gain, the best other state, in which the share of Cu–Cu pairs that are opposed is all at 7.47 Å, all at 8.80 Å and all at 11.52 Å, lies within 0.1 meV per Cu of it."]}}